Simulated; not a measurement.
{"material": "amorphous InGaZnO₄", "defect": "interstitial Au", "method": "These results are calculated by density functional theory, in the hybrid HSE06 unless a key names another functional. The film is modelled by 6 periodic cells, with no surface, which were chosen from 8 for a low energy and a wide gap. First the learned potential PET-MAD-S 1.6 quenched them from the melt at about 60 K/ps, with springs to keep hot anions from pairing. r²SCAN then aged each by keeping whichever of over 100 local disturbances lowered it, and r²SCAN+rVV10 relaxed it to zero stress. Plain r²SCAN then relaxed its atoms once more. Each site is a random hollow of a cell. The film only relaxes about the defect, and isn't melted or annealed with it, so an impurity that was there during growth may be bonded otherwise. The search can move the defect by a bond or more, and to another place at each charge. Our plane-wave PAW DFT code relaxed each charge at fixed volume and spin, first in r²SCAN (500 eV) from distorted starts and from the neighbouring charges' structures, and then in HSE06 (450 eV) from the best of those, at the k-point (¼, ¼, ¼), with Γ too for the band edges. Spin–orbit coupling and zero-point motion are left out. Charged cells have Kumagai and Oba's correction, and vertical levels that of Gake et al., both in our own code, with the film's dielectric constants from perturbation theory in r²SCAN, at Γ in one to three of its cells.", "known_error": "In our tests, mostly on vacancies, H and main-group guests in oxides and nitrides, a site's thermodynamic level in HSE06 moved by 0.05 eV in VASP at the same structures (root mean square), by 0.2 in a cell four times as large, and by 0.2 with 60% more starts, which moved a mean of six sites by 0.1. Most hardly moved, and a few by 1 eV or more. Those starts moved HSE06's vertical levels by 0.4 eV, and formation energies in both HSE06 and r²SCAN by 0.2, apart from two sites in Si₃N₄. Where we compared them, HSE06's gaps of such cells lay from about 1.5 eV under measured ones (SiO₂ and AlN) to about 1 over (Nb₂O₅), so whether a level near an edge is in a real film's gap isn't settled.", "check_against_measurements": "In HSE06, eleven vertical levels in amorphous oxides were 0.9 eV from measured absorption, photoemission and detrapping energies (root mean square), which misses our bar of 0.6, though an absorption also has the attraction that these leave out. The error in a change was 1.2 eV, against 2.1 for predicting none. HSE06's thermodynamic levels in two silicate glasses failed against redox potentials in melts: under 80% of pairs were in order, and changes were worse than predicting none. A melt compensates each charge and these cells don't, and the errors follow the defect's charge, by about 1 eV for each unit.", "definitions": "A level is the Fermi level at which two relaxed charges are equal in energy, whatever barrier lies between them. A vertical level keeps the atoms of its first charge, and has no attraction between electron and hole. Each method's edges are its own highest filled and lowest empty levels of the same cell with nothing added. They can be tail states, and they and the film's own traps can lie on the miscoordinated atoms that a fast quench leaves. U is the level at which a charge gains an electron less that at which it loses one. It is given only at sites where every carrier is on or beside the defect, and the spin on the Au changes in both steps with no bond between anions made or broken, so its mean needn't be the difference of the mean levels. A carrier counts as spread if under about half of it lies in a sphere of 15 atoms' volume. So small a cell can't hold a shallow, hydrogen-like state. A state with no unpaired electron is spin-restricted. Each method has its own state of each charge, which is the lowest that it found, except that one with a spread carrier has to be 0.7 eV lower to count, and one with a carrier trapped elsewhere 0.5 eV. Charges that weren't tried can be lower, as the film itself can trap further carriers. A bond is any contact within 0.45 Å of the covalent radii's sum that no third atom bridges at over 80°. Formation energies have the Fermi level at the method's own valence edge, and exchange atoms with fcc Au. They leave out what the glass itself gained, where undoing the defect shows a gain. If the Au held all the change, its formal valence would be the charge. An atom's spin or share is that in its Voronoi cell.", "charges_tried": ["+3", "+2", "+1", "0", "−1"], "site": "1 of 6", "place_angstrom": [10.12, 9.39, 6.68], "the_host_cells_atoms_by_number_of_bonds_in_r2scan": {"Ga": {"4": 6, "5": 8, "6": 1}, "In": {"5": 6, "6": 9}, "O": {"2": 1, "3": 20, "4": 38, "5": 1}, "Zn": {"4": 11, "5": 3, "6": 1}}, "structure_before_relaxing_made_from_the_r2scan_host": {"lattice_angstrom": [[10.942, -0.154, -0.306], [-0.154, 10.827, 0.158], [-0.302, 0.157, 10.75]], "positions_angstrom": {"Ga1": [3.92, 10.62, 8.98], "Ga2": [4.67, 2.75, 1.48], "Ga3": [8.18, 0.43, 5.32], "Ga4": [5.01, 9.77, 6.33], "Ga5": [0.41, 10.18, 9.8], "Ga6": [4.98, 7.7, 8.51], "Ga7": [7.88, 6.59, 10.1], "Ga8": [2.89, 10.76, 1.01], "Ga9": [5.82, 5.01, 3.67], "Ga10": [0.45, 5.38, 10.34], "Ga11": [8.26, 3.6, 6.56], "Ga12": [8.92, 6.56, 2.73], "Ga13": [6.26, 7.88, 3.9], "Ga14": [7.44, 6.81, 6.64], "Ga15": [8.37, 9.06, 1.46], "In16": [-0.2, 1.94, 5.29], "In17": [5.55, 2.37, 5.08], "In18": [5.66, 10.84, 2.97], "In19": [5.35, 5.43, 0.11], "In20": [1.69, 7.91, 7.05], "In21": [1.86, 0.28, 6.72], "In22": [2.35, 1.67, 3.27], "In23": [3.07, 6.03, 2.58], "In24": [0.12, 4.09, 2.6], "In25": [2.75, 7.51, -0.29], "In26": [2.45, 4.02, 5.53], "In27": [0.57, 8.9, 2.4], "In28": [7.82, 9.44, 8.82], "In29": [8.68, 3.73, 10.2], "In30": [10.15, 1.23, 0.97], "O31": [9.84, 9.07, 9.24], "O32": [10.08, 5.34, 3.38], "O33": [4.79, 6.64, 4.02], "O34": [7.09, 9.92, 10.76], "O35": [3.82, 6.34, 9.24], "O36": [3.52, 3.52, 7.54], "O37": [9.29, 3.31, 8.1], "O38": [1.39, 9.42, 11.23], "O39": [9.79, 8.13, 3.26], "O40": [4.58, 4.26, 5.17], "O41": [9.6, 5.67, 9.81], "O42": [1.33, 4.12, 9.21], "O43": [6.87, 3.57, 4.03], "O44": [8.33, 0.29, 7.45], "O45": [0.33, 1.56, 7.42], "O46": [2.93, 1.9, 1.26], "O47": [1.66, 6.07, 0.93], "O48": [4.3, 7.04, 1.15], "O49": [4.81, 9.42, 4.46], "O50": [6.53, 3.07, 7.01], "O51": [3.78, 11.0, 7.17], "O52": [2.11, 4.25, 3.4], "O53": [8.77, 2.26, 5.42], "O54": [2.21, -0.34, 2.62], "O55": [9.93, 10.03, 1.48], "O56": [2.04, 1.89, 5.3], "O57": [8.43, 5.36, 6.09], "O58": [6.29, 0.52, 5.81], "O59": [7.02, 4.96, 10.36], "O60": [2.82, 0.84, 9.75], "O61": [5.72, 6.28, 7.21], "O62": [6.14, 7.41, 10.08], "O63": [4.22, 3.69, 10.53], "O64": [6.76, 8.94, 2.45], "O65": [2.45, 5.96, 6.43], "O66": [1.06, 6.87, 9.0], "O67": [7.18, 8.17, 5.47], "O68": [4.83, 4.52, 2.15], "O69": [5.95, 9.24, 7.88], "O70": [6.26, 1.79, 1.43], "O71": [7.18, 6.3, 3.23], "O72": [4.48, 1.68, 3.42], "O73": [1.47, 9.47, 5.53], "O74": [0.13, 1.08, 10.25], "O75": [8.47, 7.42, 11.72], "O76": [7.66, 0.65, 3.5], "O77": [-0.36, 7.47, 6.56], "O78": [9.75, 10.63, 5.23], "O79": [3.97, 8.96, 9.68], "O80": [1.44, 9.65, 8.36], "O81": [11.18, 1.84, 2.84], "O82": [5.44, 1.08, 9.13], "O83": [4.58, 10.18, 1.33], "O84": [0.31, 4.06, 5.92], "O85": [2.0, 7.68, 3.3], "O86": [8.15, 7.33, 8.29], "O87": [9.11, 3.06, 1.6], "O88": [3.84, 8.24, 6.88], "O89": [8.72, 1.49, -0.64], "O90": [0.32, 3.55, 0.58], "Zn91": [0.23, 3.51, 7.78], "Zn92": [1.79, 2.4, -0.31], "Zn93": [9.68, 1.3, 8.42], "Zn94": [5.19, 4.44, 7.19], "Zn95": [7.72, 2.47, 2.73], "Zn96": [6.65, 0.99, 10.67], "Zn97": [2.66, 5.19, 8.29], "Zn98": [6.65, 1.21, 7.69], "Zn99": [10.31, 8.85, 5.02], "Zn100": [5.57, 8.6, 0.63], "Zn101": [10.29, 5.62, 5.32], "Zn102": [4.0, 2.49, 9.1], "Zn103": [2.89, 9.17, 4.14], "Zn104": [4.2, 6.64, 5.83], "Zn105": [10.15, 7.34, 8.29], "Au106": [10.12, 9.39, 6.68]}}, "gap_in_hse06_ev": 2.77, "gap_in_r2scan_ev": 1.57, "levels": [{"charges": "+3/+2", "above_valence_edge_in_hse06_ev": 1.09, "below_conduction_edge_in_hse06_ev": 1.68, "above_valence_edge_in_r2scan_ev": 0.22}, {"charges": "+2/+1", "above_valence_edge_in_hse06_ev": 1.15, "below_conduction_edge_in_hse06_ev": 1.62, "above_valence_edge_in_r2scan_ev": 0.33}, {"charges": "+1/0", "above_valence_edge_in_hse06_ev": 3.55, "below_conduction_edge_in_hse06_ev": -0.78, "above_valence_edge_in_r2scan_ev": 2.45, "notes_on_hse06": ["Here it lies above the conduction edge, so charge 0 is at best metastable."]}, {"charges": "0/−1", "above_valence_edge_in_hse06_ev": 2.53, "below_conduction_edge_in_hse06_ev": 0.24, "above_valence_edge_in_r2scan_ev": 1.66, "notes_on_hse06": ["Here neither charge is the lowest anywhere in the gap."]}, {"charges": "+1/−1", "above_valence_edge_in_hse06_ev": 3.04, "below_conduction_edge_in_hse06_ev": -0.27, "above_valence_edge_in_r2scan_ev": 2.05, "notes_on_hse06": ["Here it lies above the conduction edge, so charge −1 is at best metastable."]}], "vertical_levels": [{"from_charge": "+3", "to_charge": "+2", "above_valence_edge_in_hse06_ev": 2.7, "below_conduction_edge_in_hse06_ev": 0.07}, {"from_charge": "+2", "to_charge": "+3", "above_valence_edge_in_hse06_ev": -0.34, "below_conduction_edge_in_hse06_ev": 3.11, "notes_on_hse06": ["Here it lies within the valence band."]}, {"from_charge": "+2", "to_charge": "+1", "above_valence_edge_in_hse06_ev": 2.28, "below_conduction_edge_in_hse06_ev": 0.49}, {"from_charge": "0", "to_charge": "+1", "above_valence_edge_in_hse06_ev": 1.85, "below_conduction_edge_in_hse06_ev": 0.92}, {"from_charge": "−1", "to_charge": "0", "above_valence_edge_in_hse06_ev": 1.67, "below_conduction_edge_in_hse06_ev": 1.1}], "u_by_charge_in_hse06_ev": {"+2": 0.07, "+1": 2.4, "0": -1.01}, "states_in_hse06": [{"charge": "+3", "unpaired_electrons": 0, "carriers": "on or beside the defect", "lowest_of_the_charges_tried_at_fermi_levels": "below 1.09 eV", "formation_energy_in_r2scan_ev": 0.15, "correction_included_in_hse06_ev": 2.19, "bonds_of_the_added_Au": "O at 1.95, O at 1.99, O at 2.04, O at 2.06 Å", "other_minima": [{"uncorrected_energy_over_this_in_hse06_ev": 1.14, "unpaired_electrons": 2, "carriers": "some trapped elsewhere in the film"}], "unpaired_electrons_tried_in_either_method": [0, 2], "starts": {"HSE06": 2, "r²SCAN": 15}, "largest_force_ev_per_angstrom": 0.006, "relaxed_positions_of_atoms_that_moved_over_0.15_angstrom": {"Ga1": [4.14, 10.52, 8.88], "Ga3": [8.19, 0.52, 4.97], "Ga4": [5.19, 9.59, 6.22], "Ga5": [0.72, 10.48, 9.8], "Ga15": [8.43, 9.09, 1.69], "In16": [-0.11, 2.05, 5.32], "In21": [2.08, 0.37, 6.6], "In28": [7.6, 9.32, 9.14], "O31": [9.9, 9.39, 9.22], "O34": [7.12, 10.0, 10.99], "O39": [9.66, 8.22, 3.19], "O44": [8.36, 0.12, 7.67], "O45": [0.48, 1.59, 7.34], "O51": [3.92, 10.95, 7.07], "O58": [6.44, 0.45, 5.65], "O60": [2.76, 0.59, 9.59], "O62": [6.2, 7.55, 10.02], "O67": [6.78, 8.2, 5.64], "O69": [5.84, 9.4, 8.01], "O71": [7.16, 6.3, 3.4], "O74": [0.15, 1.25, 10.3], "O76": [7.85, 0.59, 3.19], "O78": [9.73, 10.54, 5.41], "O80": [0.96, 9.74, 8.04], "O89": [8.7, 1.59, -0.51], "O90": [0.29, 3.7, 0.63], "Zn92": [1.75, 2.59, -0.18], "Zn93": [9.57, 1.43, 8.69], "Zn98": [6.59, 1.09, 7.55], "Zn99": [10.51, 8.76, 4.82], "Au106": [9.92, 10.03, 7.38]}}, {"charge": "+2", "unpaired_electrons": 1, "carriers": "on or beside the defect", "lowest_of_the_charges_tried_at_fermi_levels": "above 1.09 eV and below 1.15 eV", "formation_energy_in_r2scan_ev": 0.37, "correction_included_in_hse06_ev": 1.22, "bonds_of_the_added_Au": "O at 2.03, O at 2.04, O at 2.19 Å", "atoms_with_most_spin": [{"atom": "Au106", "spin": 0.48}, {"atom": "O44", "spin": 0.22, "from_the_added_atom_angstrom": 2.2, "bonds": "Zn at 1.92, Zn at 1.93, In at 2.12, Au at 2.19 Å"}], "unpaired_electrons_tried_in_either_method": [1], "starts": {"HSE06": 1, "r²SCAN": 13}, "largest_force_ev_per_angstrom": 0.018, "relaxed_positions_of_atoms_that_moved_over_0.15_angstrom": {"Ga1": [4.09, 10.55, 8.88], "Ga2": [4.6, 2.82, 1.37], "Ga3": [8.2, 0.63, 4.81], "Ga4": [5.23, 9.56, 6.21], "Ga5": [0.65, 10.35, 9.67], "Ga15": [8.42, 9.0, 1.64], "In16": [-0.08, 2.03, 5.37], "In21": [2.13, 0.31, 6.61], "In27": [0.6, 8.93, 2.21], "In28": [7.68, 9.31, 9.08], "In29": [8.76, 3.78, 10.37], "In30": [9.68, 1.16, 1.59], "O31": [9.96, 9.22, 8.98], "O34": [7.09, 9.92, 10.95], "O37": [9.25, 3.2, 8.21], "O39": [9.68, 8.18, 3.17], "O44": [8.33, 0.25, 7.88], "O45": [0.49, 1.44, 7.32], "O51": [4.03, 10.98, 7.03], "O58": [6.52, 0.43, 5.54], "O60": [2.9, 0.72, 9.67], "O67": [6.8, 8.14, 5.62], "O72": [4.48, 1.54, 3.5], "O76": [7.96, 0.74, 3.0], "O80": [1.56, 9.67, 8.22], "O87": [9.1, 3.27, 1.78], "O89": [8.69, 1.56, -0.24], "O90": [0.26, 3.73, 0.67], "Zn91": [0.23, 3.32, 7.91], "Zn92": [1.61, 2.49, -0.13], "Zn93": [9.52, 1.33, 8.93], "Zn95": [7.47, 2.78, 2.55], "Zn98": [6.61, 1.05, 7.52], "Zn99": [10.56, 8.71, 4.78], "Au106": [9.78, 9.94, 7.08]}}, {"charge": "+1", "unpaired_electrons": 0, "carriers": "on or beside the defect", "lowest_of_the_charges_tried_at_fermi_levels": "above 1.15 eV", "formation_energy_in_r2scan_ev": 0.71, "correction_included_in_hse06_ev": 0.48, "bonds_of_the_added_Au": "O at 1.97, O at 2.04, Ga at 2.42, Zn at 2.51 Å", "other_minima": [{"uncorrected_energy_over_this_in_hse06_ev": 0.07, "unpaired_electrons": 0}], "unpaired_electrons_tried_in_either_method": [0, 2], "starts": {"HSE06": 3, "r²SCAN": 14}, "largest_force_ev_per_angstrom": 0.029, "relaxed_positions_of_atoms_that_moved_over_0.15_angstrom": {"Ga3": [8.1, 0.64, 5.35], "Ga13": [6.11, 7.85, 3.74], "Ga14": [7.39, 6.61, 6.79], "In27": [0.59, 8.86, 2.25], "O39": [9.96, 8.05, 3.23], "O61": [5.69, 6.17, 7.32], "O67": [6.89, 7.8, 5.46], "O73": [1.66, 9.48, 5.55], "O77": [-0.21, 7.45, 6.54], "Zn99": [10.81, 8.74, 4.83], "Au106": [8.38, 9.09, 5.36]}}, {"charge": "0", "unpaired_electrons": 1, "carriers": "on or beside the defect", "formation_energy_in_r2scan_ev": 3.16, "bonds_of_the_added_Au": "O at 2.21, Ga at 2.50, Zn at 2.52 Å", "atoms_with_most_spin": [{"atom": "Au106", "spin": 0.25}, {"atom": "O78", "spin": 0.2, "from_the_added_atom_angstrom": 2.5, "bonds": "Ga at 1.94, Zn at 2.09, In at 2.14 Å"}], "unpaired_electrons_tried_in_either_method": [1], "starts": {"HSE06": 2, "r²SCAN": 19}, "largest_force_ev_per_angstrom": 0.017, "relaxed_positions_of_atoms_that_moved_over_0.15_angstrom": {"Ga1": [4.06, 10.56, 8.9], "Ga2": [4.59, 2.83, 1.34], "Ga3": [8.29, 0.54, 4.83], "Ga4": [5.22, 9.59, 6.23], "Ga5": [0.5, 10.24, 9.65], "Ga11": [8.28, 3.5, 6.67], "Ga15": [8.4, 8.99, 1.62], "In16": [-0.07, 2.03, 5.32], "In21": [2.07, 0.28, 6.64], "In27": [0.56, 8.96, 2.25], "In28": [7.74, 9.29, 9.08], "In29": [8.77, 3.76, 10.44], "In30": [9.67, 1.14, 1.8], "O32": [10.13, 5.45, 3.48], "O34": [7.04, 9.88, 10.94], "O37": [9.26, 3.18, 8.25], "O44": [8.23, 0.33, 8.08], "O45": [0.43, 1.4, 7.29], "O51": [3.99, 10.97, 7.06], "O52": [2.12, 4.4, 3.45], "O56": [2.18, 1.93, 5.25], "O58": [6.5, 0.45, 5.56], "O61": [5.71, 6.17, 7.31], "O67": [6.76, 8.1, 5.62], "O70": [6.13, 1.86, 1.34], "O74": [0.25, 1.07, 10.14], "O76": [7.83, 0.79, 3.03], "O78": [9.92, 10.85, 4.46], "O80": [1.57, 9.64, 8.27], "O81": [11.27, 2.01, 2.88], "O84": [0.35, 4.03, 6.06], "O87": [9.11, 3.3, 1.85], "O89": [8.75, 1.55, -0.1], "O90": [0.28, 3.74, 0.65], "Zn91": [0.22, 3.26, 7.91], "Zn92": [1.6, 2.47, -0.14], "Zn93": [9.53, 1.31, 9.01], "Zn95": [7.43, 2.79, 2.5], "Zn98": [6.59, 1.07, 7.53], "Zn99": [10.46, 8.87, 4.86], "Au106": [9.25, 10.0, 6.76]}}, {"charge": "−1", "unpaired_electrons": 0, "carriers": "on or beside the defect", "formation_energy_in_r2scan_ev": 4.82, "correction_included_in_hse06_ev": -0.23, "bonds_of_the_added_Au": "O at 2.33, Ga at 2.41, Zn at 2.44, In at 2.82 Å", "other_minima": [{"uncorrected_energy_over_this_in_hse06_ev": 0.28, "unpaired_electrons": 0}], "unpaired_electrons_tried_in_either_method": [0], "starts": {"HSE06": 3, "r²SCAN": 20}, "largest_force_ev_per_angstrom": 0.026, "relaxed_positions_of_atoms_that_moved_over_0.15_angstrom": {"Ga1": [4.05, 10.56, 8.91], "Ga2": [4.62, 2.83, 1.34], "Ga3": [8.36, 0.45, 4.86], "Ga4": [5.21, 9.61, 6.24], "Ga5": [0.51, 10.25, 9.63], "Ga11": [8.3, 3.48, 6.69], "Ga15": [8.4, 8.99, 1.62], "In16": [-0.07, 2.06, 5.27], "In21": [2.06, 0.29, 6.63], "In24": [0.21, 4.31, 2.64], "In27": [0.54, 9.0, 2.26], "In28": [7.72, 9.28, 9.07], "In29": [8.79, 3.75, 10.52], "In30": [9.73, 1.1, 1.96], "O31": [9.9, 9.14, 9.04], "O32": [10.16, 5.51, 3.48], "O34": [7.02, 9.86, 10.94], "O37": [9.26, 3.18, 8.29], "O39": [9.64, 8.24, 3.19], "O44": [8.16, 0.38, 8.24], "O45": [0.43, 1.41, 7.24], "O51": [3.96, 10.96, 7.07], "O52": [2.15, 4.5, 3.47], "O55": [9.91, 10.02, 1.3], "O56": [2.21, 1.94, 5.25], "O57": [8.43, 5.28, 6.24], "O58": [6.47, 0.45, 5.61], "O59": [7.02, 4.89, 10.5], "O61": [5.7, 6.17, 7.33], "O67": [6.71, 8.07, 5.63], "O70": [6.16, 1.85, 1.31], "O71": [7.14, 6.3, 3.38], "O74": [0.28, 1.09, 10.11], "O76": [7.73, 0.77, 3.12], "O78": [9.96, 11.05, 4.11], "O80": [1.58, 9.63, 8.26], "O81": [11.39, 2.15, 2.83], "O84": [0.36, 4.03, 6.06], "O85": [1.91, 7.79, 3.2], "O87": [9.14, 3.32, 1.93], "O89": [8.8, 1.54, 0.03], "O90": [0.29, 3.77, 0.65], "Zn91": [0.21, 3.23, 7.91], "Zn92": [1.6, 2.5, -0.13], "Zn93": [9.52, 1.31, 9.1], "Zn95": [7.45, 2.75, 2.51], "Zn98": [6.58, 1.08, 7.54], "Zn99": [10.34, 8.98, 4.89], "Au106": [9.23, 10.01, 6.81]}}]}